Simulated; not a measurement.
{"material": "amorphous SiO₂/largely crystalline HfO₂ with an oxide layer of 75% Zr and 25% Ce", "family": "dipole layers between amorphous silica and largely crystalline hafnia", "design": {"dopant": "Ce", "codopant": "Zr", "share": 75}, "added_cations_1e14_per_cm2": {"Ce": 1.81, "Zr": 5.44}, "method": "Learned potentials made this structure. NEP89 quenched the two films, and PET-MAD relaxed them, and then, with every mass set to 25 u, melted the middle of the stack at 5000 K, held it at 3200 K for 4.5 ps, cooled it to 1400 K in 9 ps and then to 100 K, and relaxed it. r²SCAN at 500 eV (PAW, Γ point, dipole correction) then relaxed it for up to 12 steps, towards 0.12 eV/Å. Atoms tagged 0 stayed where the potentials put them, and those tagged 2 moved as one body. The undoped stacks' and crystalline oxides' values were calculated beforehand in the DFT code, with the same PAW files. A threshold shift is the vacuum step of a blank, which is the same stack with a layer of HfO₂, less this stack's.", "check_against_measurements": "This method missed its check: for six elements, differences between mean shifts were 0.32 V off, where 0.25 was allowed and predicting no change gives 0.44. That supports a large change's direction, and not its size. The other quantities are unchecked. No measured shift was compared for Ce. No measured shift was compared for Zr.", "limits": "There is no silicon channel, gate metal or fixed charge, and the layer was put at the interface by hand. The potentials have no explicit long-range electrostatics. PET-MAD's energies favour large dipoles more than r²SCAN's do, so it probably exaggerates differences between layers. The slab's free faces can set its gap. The melt's height is fixed by an assumed volume for each oxide, which the added thickness mostly repeats.", "note": "This is one small glass. Its step scatters from glass to glass by 0.6 to 1.2 V, depending on the layer, so only the mean of many is a prediction. A state's shares are as the DFT code divides it among the atoms, and another division would give other shares.", "zero_of_the_shifts": "The blank only adds HfO₂ to HfO₂, which should shift nothing, yet its vacuum step lies 0.26 ± 0.05 V from that of the stack with no layer, for an unknown cause. So the zero of these shifts is unsure by about that much, and those from the blank were mostly more negative than the measured ones.", "threshold_shift_of_all_cells_V": {"mean": -0.289, "standard_error": 0.06, "cells": 124, "mean_from_the_stack_with_no_layer": -0.02}, "r2SCAN": {"vacuum_step_hafnia_less_silica_eV": -0.763, "slab_gap_eV": 0.877, "highest_filled_state_shares": {"Si": 0.0, "O": 0.94, "Hf": 0.05, "Ce": 0.01, "Zr": 0.0}, "lowest_empty_state_shares": {"Si": 0.0, "O": 0.04, "Hf": 0.0, "Ce": 0.96, "Zr": 0.0}, "threshold_shift_V": -0.864, "largest_force_left_eV_per_angstrom": 0.074, "dopants": {"Ce": {"effective_coordination_number": 4.29, "oxygen_bond_angstrom": 2.206, "share_of_its_oxygens_on_Si": 0.45, "share_of_its_oxygens_on_Hf": 0.64}, "Zr": {"effective_coordination_number": 5.33, "oxygen_bond_angstrom": 2.068, "share_of_its_oxygens_on_Si": 0.5, "share_of_its_oxygens_on_Hf": 0.46}}, "Si_O_Si_bridges": 40, "oxygens_on_one_Si": 16, "O_O_bonds": 0}, "structure_from_the_learned_potentials": {"cell_angstrom": [10.5, 10.5, 29.0], "elements": "Si Si O O Si O O Si O Si Si Si O O O O Si Si O O O O Si O O O O O Si O Si O O O O O Si O Si O Si O O O O O O O O O Si O Si Si Si Si O Si O O O O O Si Si O O O O O O Si O O O O O O Hf O O O O O Hf O O Hf O Hf O O Hf O O O Hf Hf O Hf Hf O O Hf O O O O Hf Hf O Hf Hf Hf O O O O Hf O O O O O O O Hf O Hf Hf O O Hf O O O O Hf Hf Hf O Hf O O O O Ce Ce Zr O O O O O Zr O O O Zr O O Zr O O Zr Zr O O", "tags": "100111101110010111010010101001011010100111000111111010001110000100111010112212212112222221111121121222211212222121211112221111112122212121211122111111111111111111111111", "positions_angstrom": [[7.803, 7.472, 11.13], [10.06, 7.42, 6.254], [2.42, 7.739, 7.392], [3.845, 8.354, 9.764], [0.603, 8.86, 13.326], [0.778, 3.556, 9.474], [9.051, 4.601, 9.951], [6.4, 3.985, 6.8], [1.818, 0.812, 10.535], [4.005, 1.218, 16.044], [6.868, 2.357, 11.739], [7.18, 6.887, 5.948], [9.618, 8.591, 7.306], [1.295, 2.191, 12.928], [2.889, 2.609, 8.317], [0.771, 9.068, 9.633], [3.992, 4.984, 11.38], [7.951, 3.591, 9.382], [6.654, 5.325, 5.858], [5.18, 1.735, 17.066], [2.307, 5.9, 5.597], [6.117, 7.909, 5.217], [4.838, 7.866, 10.955], [0.992, 3.598, 6.791], [6.77, 3.421, 10.505], [8.722, 7.001, 5.388], [5.166, 4.515, 12.356], [6.251, 1.048, 8.364], [8.091, 9.01, 7.671], [6.34, 7.489, 10.414], [3.432, 8.661, 8.243], [4.236, 4.408, 9.887], [2.649, 0.597, 16.692], [0.709, 1.144, 8.238], [7.971, 6.16, 12.04], [4.889, 4.062, 7.37], [0.114, 4.746, 10.381], [2.571, 5.163, 8.071], [4.986, 8.916, 5.842], [7.231, 7.937, 14.525], [1.481, 0.002, 9.165], [1.815, 8.626, 14.329], [0.806, 8.001, 5.35], [0.138, 6.085, 7.015], [6.625, 2.439, 6.219], [8.197, 2.751, 12.579], [7.948, 8.766, 12.088], [8.48, 2.029, 9.202], [0.473, 7.887, 12.031], [0.005, 4.662, 12.058], [8.032, 9.014, 13.677], [2.778, 10.134, 8.235], [0.165, 7.741, 10.422], [1.266, 2.675, 8.126], [3.678, 4.028, 8.437], [6.469, 0.862, 6.74], [5.039, 8.958, 12.137], [1.907, 0.887, 12.144], [9.072, 7.607, 10.121], [7.447, 4.266, 8.0], [7.717, 10.283, 6.684], [4.834, 8.659, 7.448], [3.55, 8.438, 5.156], [7.443, 0.767, 9.428], [1.484, 5.181, 6.845], [7.299, 7.582, 7.434], [5.01, 4.469, 16.371], [7.991, 9.767, 9.131], [3.798, 2.356, 14.924], [5.354, 0.035, 5.815], [3.385, 0.572, 12.61], [2.321, 7.546, 5.778], [3.105, 5.85, 18.378], [9.788, 2.802, 17.376], [3.611, 4.263, 23.793], [6.056, 7.757, 23.841], [7.867, 0.778, 20.207], [6.376, 6.006, 22.029], [7.493, 0.758, 22.309], [3.274, 4.933, 14.452], [3.655, 6.002, 21.833], [4.78, 7.733, 19.85], [7.625, 7.743, 20.117], [8.91, 9.505, 21.832], [7.494, 4.257, 22.315], [8.864, 7.758, 23.79], [3.61, 0.758, 23.784], [2.245, 7.755, 22.311], [6.052, 0.753, 23.834], [2.94, 4.8, 16.591], [2.3, 0.64, 20.112], [7.367, 9.586, 18.324], [3.481, 9.479, 19.655], [0.592, 2.486, 19.436], [8.858, 0.76, 23.785], [4.594, 10.393, 15.154], [8.929, 9.468, 19.643], [10.158, 6.005, 23.418], [2.278, 7.754, 20.235], [2.245, 4.257, 22.315], [4.91, 9.503, 23.412], [6.375, 2.508, 22.027], [1.13, 9.506, 22.031], [9.834, 4.532, 16.39], [1.234, 4.298, 15.665], [6.055, 4.252, 23.844], [10.058, 0.253, 18.622], [8.904, 2.511, 21.833], [4.907, 6.004, 23.42], [2.242, 0.757, 22.313], [3.654, 2.513, 21.834], [4.293, 5.673, 19.912], [7.496, 7.755, 22.314], [3.122, 2.531, 19.676], [1.126, 6.005, 22.024], [2.156, 8.909, 18.038], [6.164, 5.781, 18.864], [9.101, 5.87, 14.935], [9.1, 2.45, 19.548], [8.862, 4.263, 23.79], [3.658, 9.503, 21.828], [1.125, 2.506, 22.023], [4.719, 0.852, 19.853], [10.377, 5.639, 18.039], [4.877, 3.68, 19.424], [2.586, 4.333, 20.319], [0.841, 1.491, 17.629], [2.08, 6.807, 16.488], [10.157, 9.505, 23.42], [8.615, 6.173, 19.142], [0.806, 7.753, 23.84], [0.801, 0.757, 23.842], [4.907, 2.506, 23.419], [7.919, 7.188, 17.484], [0.805, 4.253, 23.841], [8.275, 4.278, 19.919], [3.614, 7.756, 23.783], [1.374, 7.114, 18.538], [10.156, 2.506, 23.417], [6.11, 7.923, 18.338], [9.847, 3.469, 14.412], [6.212, 3.906, 17.905], [6.381, 9.504, 22.021], [8.904, 6.008, 21.832], [0.715, 6.242, 10.035], [10.071, 7.778, 19.339], [3.165, 8.623, 16.102], [9.635, 1.304, 14.056], [5.209, 0.093, 13.229], [4.776, 9.531, 18.006], [5.722, 2.092, 12.876], [0.075, 0.95, 15.704], [7.855, 4.746, 17.045], [7.376, 2.324, 18.283], [6.178, 0.702, 18.594], [6.92, 0.88, 10.979], [0.72, 10.376, 12.685], [5.353, 7.33, 16.518], [1.467, 4.093, 13.528], [2.586, 4.415, 11.919], [4.018, 6.592, 11.481], [7.091, 6.402, 15.775], [2.572, 3.035, 17.728], [9.639, 9.061, 14.071], [8.569, 4.767, 13.28], [4.981, 3.869, 14.207], [7.427, 0.018, 13.884], [6.833, 4.737, 14.434]]}, "structure_after_r2SCAN": {"cell_angstrom": [10.5, 10.5, 29.0], "elements": "Si Si O O Si O O Si O Si Si Si O O O O Si Si O O O O Si O O O O O Si O Si O O O O O Si O Si O Si O O O O O O O O O Si O Si Si Si Si O Si O O O O O Si Si O O O O O O Si O O O O O O Hf O O O O O Hf O O Hf O Hf O O Hf O O O Hf Hf O Hf Hf O O Hf O O O O Hf Hf O Hf Hf Hf O O O O Hf O O O O O O O Hf O Hf Hf O O Hf O O O O Hf Hf Hf O Hf O O O O Ce Ce Zr O O O O O Zr O O O Zr O O Zr O O Zr Zr O O", "tags": "100111101110010111010010101001011010100111000111111010001110000100111010112212212112222221111121121222211212222121211112221111112122212121211122111111111111111111111111", "positions_angstrom": [[7.801, 7.39, 11.07], [10.06, 7.42, 6.254], [2.42, 7.739, 7.392], [3.844, 8.322, 9.756], [0.622, 8.732, 13.264], [0.776, 3.525, 9.466], [9.054, 4.574, 9.915], [6.4, 3.985, 6.8], [1.801, 0.77, 10.509], [4.018, 0.902, 15.948], [6.899, 2.26, 11.685], [7.18, 6.887, 5.948], [9.618, 8.591, 7.306], [1.344, 2.095, 12.862], [2.889, 2.609, 8.317], [0.749, 9.042, 9.585], [3.96, 4.941, 11.361], [7.953, 3.562, 9.365], [6.654, 5.325, 5.858], [5.173, 1.41, 16.986], [2.307, 5.9, 5.597], [6.117, 7.909, 5.217], [4.861, 7.801, 10.912], [0.992, 3.598, 6.791], [6.773, 3.357, 10.485], [8.722, 7.001, 5.388], [5.091, 4.356, 12.315], [6.251, 1.048, 8.364], [8.091, 9.01, 7.671], [6.346, 7.429, 10.336], [3.432, 8.661, 8.243], [4.261, 4.404, 9.866], [2.68, 0.244, 16.573], [0.709, 1.144, 8.238], [7.948, 6.067, 11.968], [4.889, 4.062, 7.37], [0.117, 4.724, 10.344], [2.571, 5.163, 8.071], [4.986, 8.916, 5.842], [7.289, 7.763, 14.462], [1.461, -0.019, 9.138], [1.828, 8.388, 14.23], [0.806, 8.001, 5.35], [0.138, 6.085, 7.015], [6.625, 2.439, 6.219], [8.272, 2.6, 12.458], [7.965, 8.676, 12.038], [8.493, 2.005, 9.17], [0.44, 7.808, 11.949], [-0.016, 4.593, 12.002], [8.049, 8.877, 13.634], [2.778, 10.134, 8.235], [0.145, 7.698, 10.345], [1.266, 2.675, 8.126], [3.678, 4.028, 8.437], [6.469, 0.862, 6.74], [5.104, 8.86, 12.111], [1.947, 0.784, 12.108], [9.054, 7.546, 10.041], [7.447, 4.266, 8.0], [7.717, 10.283, 6.684], [4.834, 8.659, 7.448], [3.55, 8.438, 5.156], [7.461, 0.744, 9.396], [1.484, 5.181, 6.845], [7.299, 7.582, 7.434], [5.028, 4.124, 16.269], [8.011, 9.749, 9.123], [3.871, 2.045, 14.822], [5.354, 0.035, 5.815], [3.431, 0.446, 12.522], [2.321, 7.546, 5.778], [3.11, 5.507, 18.223], [9.808, 2.455, 17.194], [3.583, 3.866, 23.604], [6.029, 7.36, 23.652], [7.818, 0.381, 20.026], [6.348, 5.608, 21.84], [7.465, 0.36, 22.119], [3.278, 4.646, 14.376], [3.628, 5.605, 21.643], [4.771, 7.359, 19.692], [7.607, 7.386, 19.947], [8.882, 9.108, 21.643], [7.466, 3.859, 22.126], [8.836, 7.36, 23.6], [3.582, 0.361, 23.595], [2.217, 7.357, 22.121], [6.024, 0.356, 23.644], [2.963, 4.431, 16.495], [2.289, 0.276, 19.888], [7.379, 9.21, 18.126], [3.477, 9.109, 19.486], [0.556, 2.153, 19.269], [8.83, 0.362, 23.596], [4.632, 10.085, 15.067], [8.918, 9.099, 19.467], [10.13, 5.608, 23.228], [2.262, 7.368, 20.05], [2.217, 3.859, 22.126], [4.882, 9.106, 23.223], [6.347, 2.11, 21.837], [1.102, 9.109, 21.841], [9.824, 4.204, 16.28], [1.24, 4.028, 15.573], [6.028, 3.855, 23.655], [10.017, -0.066, 18.474], [8.876, 2.113, 21.643], [4.879, 5.607, 23.231], [2.214, 0.36, 22.124], [3.627, 2.116, 21.645], [4.307, 5.297, 19.753], [7.468, 7.358, 22.125], [3.206, 2.149, 19.518], [1.098, 5.608, 21.834], [2.157, 8.572, 17.876], [6.183, 5.424, 18.707], [9.147, 5.645, 14.819], [9.085, 2.053, 19.377], [8.834, 3.866, 23.601], [3.63, 9.106, 21.639], [1.097, 2.109, 21.834], [4.736, 0.451, 19.708], [10.369, 5.281, 17.929], [4.931, 3.309, 19.29], [2.61, 3.939, 20.126], [0.865, 1.149, 17.517], [2.099, 6.492, 16.334], [10.129, 9.107, 23.23], [8.622, 5.804, 19.049], [0.779, 7.356, 23.651], [0.773, 0.36, 23.653], [4.879, 2.108, 23.23], [7.939, 6.815, 17.373], [0.777, 3.856, 23.651], [8.216, 3.882, 19.72], [3.586, 7.359, 23.594], [1.364, 6.773, 18.367], [10.128, 2.109, 23.228], [6.117, 7.555, 18.204], [9.845, 3.262, 14.289], [6.268, 3.54, 17.772], [6.353, 9.107, 21.832], [8.876, 5.61, 21.643], [0.709, 6.206, 9.964], [10.071, 7.437, 19.183], [3.23, 8.278, 15.988], [9.652, 1.137, 13.968], [5.245, -0.02, 13.187], [4.781, 9.158, 17.852], [5.791, 1.978, 12.844], [0.173, 0.695, 15.542], [7.851, 4.388, 16.832], [7.414, 1.922, 18.075], [6.2, 0.321, 18.446], [6.929, 0.795, 10.935], [0.782, 10.261, 12.667], [5.369, 6.993, 16.359], [1.461, 3.988, 13.453], [2.501, 4.449, 11.814], [4.057, 6.545, 11.489], [7.148, 6.147, 15.635], [2.592, 2.663, 17.576], [9.66, 8.956, 14.006], [8.593, 4.632, 13.148], [5.012, 3.628, 14.136], [7.448, -0.119, 13.865], [6.856, 4.528, 14.286]]}, "run_times": ["melt and quench of 2 cells with the learned potential PET-MAD, 64 runs (168 atoms): 2,177 to 7,781 s each on 4 vCPUs (AMD EPYC, Intel Xeon).", "r²SCAN relaxation, 128 runs (168 atoms): 385 to 3,536 s each on 16 vCPUs (AMD EPYC, Intel Xeon).", "HSE06 single point, 4 runs (168 atoms): 550 to 2,776 s each on 16 vCPUs (AMD EPYC, Intel Xeon)."]}